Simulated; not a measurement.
{"title": "Selective deposition: Ru(tmm)(CO)₃ [tricarbonyl(trimethylenemethane)ruthenium] on a layer of the inhibitor SiMe(NMe₂)₃ [tris(dimethylamino)(methyl)silane] on amorphous SiO₂ with 4.1 OH per nm²", "layer": {"each_molecule_binds_by": "SiMe(NMe₂)₃ + H* → SiC₅H₁₅N₂* + C₂H₇N", "molecules_in_the_full_cell": 2, "molecules_per_nm2": 1.4, "note": "The layer is taken as given here, whether or not it would form and last at a process's temperature."}, "notation": "A star marks what is bound to the surface, and an inhibitor's group is written as its formula in square brackets.", "series": [{"series": "Selective deposition: Ru(tmm)(CO)₃ [tricarbonyl(trimethylenemethane)ruthenium] on a layer of SiMe(NMe₂)₃ [tris(dimethylamino)(methyl)silane] on each surface", "what_changes": "the surface"}, {"series": "Selective deposition: each precursor on a layer of SiMe(NMe₂)₃ [tris(dimethylamino)(methyl)silane] on amorphous SiO₂ with 4.1 OH per nm²", "what_changes": "the precursor"}, {"series": "Selective deposition: Ru(tmm)(CO)₃ [tricarbonyl(trimethylenemethane)ruthenium] on a layer of each inhibitor on amorphous SiO₂ with 4.1 OH per nm²", "what_changes": "the inhibitor"}], "method": {"slab": "The slab was cut from a glass that the learned potential PET-MAD-S 1.6 quenched from the melt, and that r²SCAN+rVV10 relaxed to zero stress. Its lower part is held, and the cut bonds there are capped with H or OH. That potential chose which silanols to condense, and annealed the top, and r²SCAN+rVV10 then chose among several forms. Learned potentials proposed the layer's packing. For this record DFT relaxed all but the 34 held atoms of the slab's 145 (Si₃₁C₁₀H₄₀N₄O₆₀), in a periodic cell of 12.05 by 12.04 Å at 91° (1.45 nm²) that is 30 Å high. Those atoms and that height are the full layer's.", "dft": "Plane-wave PAW DFT, with a cutoff of 540 eV (around which the plane waves fade out), the Γ point alone, Gaussian smearing of 0.01 eV and a dipole correction. Each gas is one molecule in a box, at the same cutoff. Structures were converged on r²SCAN+rVV10's own forces, to 0.05 eV/Å, or at worst 0.1, unless a doubt says otherwise, by our optimiser, in which a learned potential only chooses the next point. Each energy is then a single point with a search for lower electronic states, magnetic ones included. The values in HSE06-D3(BJ), optB88-vdW, rev-vdW-DF2 and ωB97M-V are such single points on r²SCAN+rVV10's structures, and not those methods' own minima or saddles.", "search": "The structures were proposed by the potential PET-MAD (PET-MAD-S 1.6, learned from r²SCAN without spin), with D3(BJ) added. For binding, the whole precursor was dropped on the layer from up to 32 starts, and the lowest were briefly annealed with the layer. A reaction's own start counts as bound too, unless the potential's way in to it has a hump that would hinder it. A lower start behind such a hump is noted, or listed as a reaction if it binds by over 1.8 eV. Each search's energies count from the lowest, in DFT, of a few forms of the layer alone, among them any lower one that it had itself made. These reactions were searched, unless a note says otherwise: the sort that is fastest on the clean face and up to two others, at the roomiest places that the layer leaves, and the likeliest of a few sorts of attack on the inhibitor. For each, the precursor was lowered into the layer from up to 32 starts, held with its bonds half made, and annealed. The lowest structures were climbed to saddles, or scanned along those bonds. Where the top was low, the precursor was also drawn back out by stages, to look for a higher point on its way in. DFT then converged the best path's top and its products, but didn't follow the path between them. A saddle has a negative curvature in DFT along the reacting bonds, and may have soft unstable motions besides. Where none was reached, the top is a structure that springs held, without the springs' energy, which can lie above or below the true saddle. Where the way in has a top too, the values are for the one whose free energy at 500 K is estimated to be higher, and each rate takes whichever is higher by its own method and temperature. A second learned potential also annealed some of the best structures, and its structure is used where DFT found that clearly lower. A lower pose or path, or another reaction altogether, may exist.", "states": "All of these are r²SCAN+rVV10's, unless a key names another method. An atom's number is its place in the cell, and a bonded neighbour is any atom within about 1.3 times the sum of the covalent radii, which at a saddle can be a mere contact. Energies count from the surface before the step, with any arriving gas far away. A slab's gap and edges are those of the whole thin slab at its k-points, surface states and underside included, so they aren't the material's own. The dipole is the whole cell's, and is positive where its positive end is on top. The room above a site is the mean distance to the inhibitors' nearest heavy atom from points 1.5, 3 and 4.5 Å above it, each counted up to 6 Å. Positions are those of the precursor and the atoms that hold it, with the vacuum along +z.", "rates": "Rates are by transition-state theory, from each named method's energies on r²SCAN+rVV10's structures, with a value for each temperature. The spread is the range of the methods' logarithms. rev-vdW-DF2 and optB88-vdW are close kin, so their agreement shows little. Gases are ideal, with their translation, rigid rotation, symmetry number and spin. Calculated vibrations are r²SCAN+rVV10's harmonic ones, of the whole molecule and of the surface's light atoms that it engages. A small imaginary one counts as real, and any under 50 cm⁻¹ is raised to that. Estimated vibrations come from a rule of ours, which turns a gas's rigid motions into soft vibrations and is fitted to calculated ones, so their prefactors are only typical ones. On 919 calculated states, most of them outside that fit, it misses the free energy's thermal part by 12% on average (about 13-fold in a rate at 280 °C), and by far more with bulky ligands, so it's shifted to match a like calculated state where there is one. For a bulky precursor that is bonded or reacting on an insulator's layer, that shift instead comes from fits of ours to how tightly its structure is held, made on about 4,000 calculated states. With each face left out in turn, they miss those states' thermal part by 5% on average (about threefold in a rate at 250 °C). They're less sure in the most crowded states, and at a top that is no saddle. Every site is taken to cover 0.2 nm², to match the calculated one, to ignore its neighbours and to trap each molecule that strikes it while it's empty. Desorption follows from that by detailed balance. “At once” marks a constant over kT/h, about 10¹³ s⁻¹, where this theory fails and no spread is given. A reaction's rate is how fast an unreacted site is converted for good, if that were its only reaction. A product can fall back until its by-product leaves, or until a further step uses it up, which is assumed to take a second. Only the time that a site spends unreacted is counted, so a rate can exceed that step's. The rate includes the wait for a molecule, so it can't exceed the collisions, and methods that all reach that limit may still differ on the barrier. Tunnelling, other conformers and a weakly bound molecule's free gliding are left out, so the spread isn't the whole error. These are single steps on an ideal face, and not rates of growth."}, "known_errors": ["A second check judged r²SCAN+rVV10's mean errors by pass marks that we fixed beforehand. Its measurements are mostly of small molecules, and its desorptions mostly of weakly bound ones, near 200 K. The 55 free-energy barriers to desorption from metals were 22% off, mostly too high, which passes, but is no better than guessing one value for all (rev-vdW-DF2 was 30% off, mostly too low, and misses). Without Au and Ag r²SCAN+rVV10's error is 32%, which would miss. The 31 on bare oxides and graphite were 18% off, which passes (rev-vdW-DF2 was 29% off, and misses). The 20 prefactors of desorption were 1.5 decades off, mostly too high, which only just passes, but is no better than guessing one value for all. The 16 free-energy barriers to a first reaction on metals were 26% off, mostly too low, which misses (rev-vdW-DF2 was 26% off, mostly too low, and misses). The 14 free-energy barriers to a layer's decomposition on metals were 51% off, mostly too high, which misses, and is no better than guessing one value for all (rev-vdW-DF2 was 50% off, and misses). The worst was four times too high, in a perfect layer that left its fragments no free site, and 3 more layers gave no value. The 10 chances that a precursor reacts at a collision were 4.2 decades off, too high in 8, which misses, and is no better than guessing one value for all (rev-vdW-DF2 was 4.0 decades off, too high in 8, and misses). About half of those references are our estimates from the dose that saturates a face, whereas the calculation is for its best site. The 12 chances that H₂ or CH₄ reacts at a collision with a metal were 1.6 decades off, too high in 12, which passes (rev-vdW-DF2 was 1.0 decades off, too high in 10, and passes). The 43 full layers' densities were 27% off, which misses. On metals the outcome was right for 42 of 43 molecules that react on heating, and 18 of 27 that leave whole, which misses. Another 5 of its slowest cases hadn't ended. No rate was checked for a precursor of Mo, Ru or Hf, on a native oxide, or for any precursor on a layer.", "The layer is one packing in a small periodic cell, on an ideal slab, and a missing molecule repeats in every cell. A real layer has a range of gaps, and boundaries and dirt, and can spread aside to make room. A co-reactant can also change it, as by hydrolysing a silane's remaining ligands. So these numbers don't say whether a real film grows. No barrier in a layer has been checked against a measurement.", "Forty cases on layers were searched again, from another seed and with twice the effort. In r²SCAN+rVV10, 76 bound states moved by 0.06 eV on average (5% of the binding), and three were lower by 0.2 to 0.9 eV. 126 reactions' tops moved by 0.15 eV (13% of their mean distance from the gas's level): 12 were lower by 0.2 to 1.3 eV, and 14 higher by 0.2 to 1.0. Both searches share their potentials and their rules for sites, and can miss the same path.", "Outside the rates, energies are electronic ones, extrapolated to no smearing, with no zero-point, thermal or entropy terms and no spin–orbit coupling. They hold for this slab and coverage, and the slab's size wasn't varied for this case.", "These are calculated steps on ideal slabs, and no forecast of whether or where a film grows, even where the methods agree. A rule that we built on such steps called 22 of 50 published cases of selective deposition rightly (44%), where always saying “no selectivity” gets 25.", "The SiO₂ slab isn't in its lowest form. The values here count from the slab as it was prepared, unless they say otherwise."], "doubts": ["This is one patch of 1.5 nm² of one glass, whose sites differ from each other and from other patches'. It has strained small rings, and hollows about 5 Å deep."], "on_the_full_layer": {"the_layer_alone": {"room_above_the_roomiest_site_Å": 4.0, "gap_eV": {"r²SCAN+rVV10": 4.14, "HSE06-D3(BJ)": 5.05}, "band_edges_from_the_vacuum_eV": {"r²SCAN+rVV10": {"highest_filled": -5.18, "lowest_empty": -1.04}, "HSE06-D3(BJ)": {"highest_filled": -5.86, "lowest_empty": -0.81}}, "dipole_e_Å": 0.21}, "binding": {"value": {"quantity": "adsorption energy of the whole precursor, which is negative where it binds", "eV": {"r²SCAN+rVV10": -0.64, "HSE06-D3(BJ)": -0.69, "optB88-vdW": -0.84, "rev-vdW-DF2": -0.59, "ωB97M-V": -0.69}, "agreement": "The slab's 5 methods with dispersion agree on the sign, and span 0.25 eV, or 39% of r²SCAN+rVV10's value."}, "shortest_distances_Å": {"its H to the face's Si": 2.98}, "height_of_its_Ru_above_the_undisturbed_layer's_highest_heavy_atom_Å": 0.8, "bader_charge_of_the_bound_molecule_e": -0.01}, "reactions": [{"sort": "addition of the face's O–H to its tmm ligand and its Ru", "equation": "O–H* + Ru(tmm)(CO)₃ → O–Ru(CO)₃(tmm·H)*"}, {"sort": "loss of its CO to the gas", "equation": "Ru(tmm)(CO)₃ → Ru(tmm)(CO)₂* + CO"}, {"sort": "an attack at a lone pair of the inhibitor's N", "equation": "[C₅H₁₅N₂Si]* + Ru(tmm)(CO)₃ → [C₅H₁₅N₂Si]Ru(tmm)(CO)₂* + CO", "outcome": "DFT converged a saddle. On the way in between the inhibitors, the potential found no hump that lay above both its own top of the reaction and a level 1.1 eV under the gas.", "doubts": ["Some of these results are doubtful; see the notes after them."], "values": [{"quantity": "energy of the saddle, from the layer and the gas apart", "eV": {"r²SCAN+rVV10": 1.48, "HSE06-D3(BJ)": 1.55, "optB88-vdW": 1.22, "rev-vdW-DF2": 1.55, "ωB97M-V": 1.3}, "agreement": "The slab's 5 methods with dispersion agree on the sign, and span 0.33 eV, or 22% of r²SCAN+rVV10's value."}, {"quantity": "barrier, from the bound precursor to the saddle", "eV": {"r²SCAN+rVV10": 2.11, "HSE06-D3(BJ)": 2.25, "optB88-vdW": 2.07, "rev-vdW-DF2": 2.15, "ωB97M-V": 1.99}, "agreement": "The slab's 5 methods with dispersion span 0.26 eV, or 12% of r²SCAN+rVV10's value."}, {"quantity": "reaction energy with all the products on the surface, from the layer and the gas apart", "eV": {"r²SCAN+rVV10": 0.69, "HSE06-D3(BJ)": 0.68, "optB88-vdW": 0.42, "rev-vdW-DF2": 0.78, "ωB97M-V": 0.31}, "agreement": "The slab's 5 methods with dispersion agree on the sign, and span 0.47 eV, or 68% of r²SCAN+rVV10's value."}, {"quantity": "reaction energy with its last product in the gas, from the layer and the gas apart", "eV": {"r²SCAN+rVV10": 0.9, "HSE06-D3(BJ)": 0.91, "optB88-vdW": 0.72, "rev-vdW-DF2": 0.99, "ωB97M-V": 0.53}, "agreement": "The slab's 5 methods with dispersion agree on the sign, and span 0.46 eV, or 51% of r²SCAN+rVV10's value."}], "states": [{"state": "the reaction's top", "energy_eV": 1.48, "lengths_Å": {"Ru146–N138": 2.98, "Ru146–C157": 2.72}, "height_of_its_Ru_above_the_undisturbed_layer's_highest_heavy_atom_Å": 0.3, "bonded_neighbours_Å": {"C157": "O158 1.14"}, "bader_charges_e": {"N138": -1.46, "Ru146": 0.86, "C157": 1.11}, "gap_eV": {"r²SCAN+rVV10": 2.88, "HSE06-D3(BJ)": 3.76}, "dipole_e_Å": -0.13}, {"state": "the products on the surface", "energy_eV": 0.69, "lengths_Å": {"Ru146–N138": 2.31, "Ru146–C157": 5.51}, "height_of_its_Ru_above_the_undisturbed_layer's_highest_heavy_atom_Å": 0.0, "bonded_neighbours_Å": {"C157": "O158 1.13"}, "bader_charges_e": {"N138": -1.43, "Ru146": 0.88, "C157": 1.2}, "gap_eV": {"r²SCAN+rVV10": 3.7, "HSE06-D3(BJ)": 4.91}, "dipole_e_Å": -0.19}, {"state": "the surface without what leaves", "energy_eV": 0.9, "lengths_Å": {"Ru146–N138": 2.31}, "height_of_its_Ru_above_the_undisturbed_layer's_highest_heavy_atom_Å": 0.0, "bader_charges_e": {"N138": -1.43, "Ru146": 0.88}, "gap_eV": {"r²SCAN+rVV10": 3.99, "HSE06-D3(BJ)": 4.92}, "dipole_e_Å": -0.18}], "notes_on_the_results": {"doubts": ["Its saddle wasn't followed down to the reactants and the products.", "The search took the layer to a lower form. Relaxed alone in r²SCAN+rVV10, it lies 0.10 eV lower for the reaction's top, 0.10 eV lower for the products on the surface and 0.10 eV lower for the surface without what leaves, and those energies count from it. No barrier to the layer's change was calculated."]}}], "rates": {"celsius": [150, 250, 350], "gas_pressure_Pa": 10, "log10_collisions_with_a_site_per_second": [4.2, 4.2, 4.1], "the_whole_molecule": {"vibrations": "estimated", "entropy_of_adsorption_J_per_mol_K_at_250_C_and_1_bar": -184, "desorption": {"log10_prefactor_per_second_at_250_C": 17.6, "arrhenius_activation_energy_eV_at_250_C": {"r²SCAN+rVV10": 0.52, "rev-vdW-DF2": 0.48, "optB88-vdW": 0.73, "HSE06-D3(BJ)": 0.58, "ωB97M-V": 0.58}, "log10_rate_constant_per_second": {"r²SCAN+rVV10": [11.3, 12.5, "at once"], "rev-vdW-DF2": [11.8, 12.9, "at once"], "optB88-vdW": [8.8, 10.5, 11.6], "HSE06-D3(BJ)": [10.6, 12.0, 12.8], "ωB97M-V": [10.6, 12.0, 12.8], "spread": [3.0, 2.4, null]}}, "log10_share_of_sites_taken_if_it_did_not_react": {"r²SCAN+rVV10": [-7.1, -8.3, -9.2], "rev-vdW-DF2": [-7.6, -8.8, -9.5], "optB88-vdW": [-4.6, -6.3, -7.5], "HSE06-D3(BJ)": [-6.4, -7.8, -8.7], "ωB97M-V": [-6.4, -7.8, -8.7], "spread": [3.0, 2.5, 2.0]}}, "reactions": [{"equation": "O–H* + Ru(tmm)(CO)₃ → O–Ru(CO)₃(tmm·H)*"}, {"equation": "Ru(tmm)(CO)₃ → Ru(tmm)(CO)₂* + CO"}, {"equation": "[C₅H₁₅N₂Si]* + Ru(tmm)(CO)₃ → [C₅H₁₅N₂Si]Ru(tmm)(CO)₂* + CO, where the inhibitor's group is in square brackets", "vibrations": "estimated", "over_its_transition_state_from_the_bound_molecule": {"log10_prefactor_per_second_at_250_C": 12.8, "log10_rate_constant_per_second": {"r²SCAN+rVV10": [-12.1, -7.3, -4.1], "rev-vdW-DF2": [-12.5, -7.6, -4.4], "optB88-vdW": [-11.5, -6.9, -3.7], "HSE06-D3(BJ)": [-13.7, -8.6, -5.2], "ωB97M-V": [-10.7, -6.2, -3.1], "spread": [3.0, 2.4, 2.1]}}, "log10_rate_per_site_per_second_if_it_were_the_only_reaction": {"r²SCAN+rVV10": [-19.1, -15.7, -13.3], "rev-vdW-DF2": [-20.1, -16.4, -13.9], "optB88-vdW": [-16.1, -13.2, -11.2], "HSE06-D3(BJ)": [-20.1, -16.4, -13.9], "ωB97M-V": [-17.1, -14.0, -11.8], "spread": [4.0, 3.2, 2.7]}}]}}, "run_times": ["annealing of the layer with the learned potential PET-MAD and D3(BJ), 2 runs (123 to 145 atoms): 375 to 415 s each on 16 vCPUs (AMD EPYC).", "search for the precursor's poses on the layer with the learned potential PET-MAD and D3(BJ), 2 runs (140 to 162 atoms): 829 to 959 s each on 16 vCPUs (AMD EPYC).", "search for the precursor's reaction in the layer with the learned potential PET-MAD and D3(BJ), 6 runs (140 to 162 atoms): 2,892 to 4,198 s each on 16 vCPUs (AMD EPYC).", "r²SCAN+rVV10 relaxation of a molecule in the DFT code, with the learned potential PET-MAD choosing the steps, 2 runs (2 to 17 atoms): 14 to 42 s each on 8 vCPUs (AMD EPYC).", "r²SCAN+rVV10 single point of a molecule in the DFT code, with a search for lower electronic states, 2 runs (2 to 17 atoms): 18 to 45 s each on 8 vCPUs (AMD EPYC).", "r²SCAN+rVV10 relaxation, with the learned potential PET-MAD choosing the steps, 30 runs (123 to 162 atoms): 24 to 495 s each on 16 vCPUs (AMD EPYC, Intel Xeon).", "anneals by molecular dynamics, and relaxations with a learned potential, and not DFT, 10 runs (140 to 162 atoms): 107 to 154 s each on one shared H100.", "r²SCAN+rVV10 single point, with a search for lower electronic states, 23 runs (123 to 162 atoms): 39 to 566 s each on 16 vCPUs (AMD EPYC, Intel Xeon).", "r²SCAN+rVV10 search for a saddle in the DFT code, with the learned potential PET-MAD choosing the steps, 11 runs (140 to 162 atoms): 86 to 522 s each on 16 vCPUs (AMD EPYC, Intel Xeon).", "rev-vdW-DF2 single point, with a search for lower electronic states, 5 runs (123 to 145 atoms): 44 to 101 s each on 16 vCPUs (AMD EPYC, Intel Xeon).", "optB88-vdW single point, with a search for lower electronic states, 5 runs (123 to 145 atoms): 42 to 148 s each on 16 vCPUs (AMD EPYC, Intel Xeon).", "HSE06-D3(BJ) single point, with a search for lower electronic states, 5 runs (123 to 145 atoms): 152 to 766 s each on 16 vCPUs (AMD EPYC, Intel Xeon).", "ωB97M-V single point, with a search for lower electronic states, 5 runs (123 to 145 atoms): 477 to 1,954 s each on 16 vCPUs (AMD EPYC, Intel Xeon).", "rev-vdW-DF2 single point of a molecule in the DFT code, with a search for lower electronic states, 2 runs (2 to 17 atoms): 12 to 36 s each on 8 vCPUs (AMD EPYC).", "optB88-vdW single point of a molecule in the DFT code, with a search for lower electronic states, 2 runs (2 to 17 atoms): 10 to 38 s each on 8 vCPUs (AMD EPYC).", "HSE06-D3(BJ) single point of a molecule in the DFT code, with a search for lower electronic states (17 atoms): 16 s on one H200.", "ωB97M-V single point of a molecule in the DFT code, with a search for lower electronic states (17 atoms): 24 s on one H200.", "HSE06-D3(BJ) single point of a molecule in the DFT code, with a search for lower electronic states (2 atoms): 11 s on 8 vCPUs (AMD EPYC).", "ωB97M-V single point of a molecule in the DFT code, with a search for lower electronic states (2 atoms): 28 s on 8 vCPUs (AMD EPYC).", "rev-vdW-DF2 single points on 9 structures in the DFT code, with a search for lower electronic states, 2 runs (140 to 162 atoms): 1,068 to 1,076 s each on 16 vCPUs (Intel Xeon).", "optB88-vdW single points on 9 structures in the DFT code, with a search for lower electronic states, 2 runs (140 to 162 atoms): 451 to 716 s each on 16 vCPUs (AMD EPYC, Intel Xeon).", "HSE06-D3(BJ) single points on 9 structures in the DFT code, with a search for lower electronic states, 2 runs (140 to 162 atoms): 2,138 to 6,597 s each on 16 vCPUs (AMD EPYC, Intel Xeon).", "ωB97M-V single points on 9 structures in the DFT code, with a search for lower electronic states, 2 runs (140 to 162 atoms): 17,041 to 17,049 s each on 16 vCPUs (Intel Xeon).", "r²SCAN+rVV10 force constants by finite differences in the DFT code, 3 runs (123 to 140 atoms): 253 to 1,939 s each on 16 vCPUs (Intel Xeon).", "r²SCAN+rVV10 force constants by finite differences in the DFT code (17 atoms): 810 s on 8 vCPUs (AMD EPYC)."]}